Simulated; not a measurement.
{"formula": "Ba2MgAu3Zn4", "space_group": "P-4m2", "property": "orbital make-up of the electronic states", "method": {"name": "r²SCAN, with Löwdin's projections of the states", "program": "our DFT code", "known_error": "In our tests on 61 crystals, our DFT code and VASP agreed within 0.05 eV on a centre and 1 point on a share nine times in ten, but another choice of orbitals often changes a share by 10 to 60% of itself, and typically moves a centre by 0.1 eV, or by 0.3 for an early metal's d and 0.7 for a metal's p."}, "notes": ["Our DFT code projects the states on free atoms' orbitals, made orthogonal by Löwdin's method, and our own script averages over energy, so counts and shares are approximate.", "A shell's centre is the mean energy of the middle 80% of its filled states, over all its element's atoms, and its marks are the means around their 10% and 90% points. Its count includes its share of the bonds, so a formally empty shell has one too.", "In our tests against measurement (in arXiv:1505.05245 and arXiv:2007.11150), r²SCAN put the d states of Zn and Cd 1.6 to 3.2 eV too high.", "Energies are from the Fermi level, and states are counted down to −12 eV, or −17 for Ba 5p and Zn 3d. A shell may have gaps between its marks, so its centre is a mean and needn't be a level. Weight in a distant band can pull a mark far out, and the centre too.", "Densities of states are of both spins, and are converged to about 5%, except beside narrow peaks and in dips. Those at the Fermi level are averaged over about 0.1 eV, so beside a steep edge they take in its tail.", "The empty d shell of Ba is projected on for the shares, and not for the counts.", "The d shell of Ba is wide enough to take in part of the neighbours' states, so its weight at the Fermi level can be too high.", "These states are calculated without spin–orbit coupling, which would split Au 5d and Ba 5p."], "caution": "Some of these results are doubtful; see the notes after them.", "structure": {"cell": {"a": 4.445, "c": 11.657}, "sites": [["Ba", "2g", 0, 0.5, 0.2599], ["Mg", "1a", 0, 0, 0], ["Au", "1b", 0.5, 0.5, 0], ["Au", "2g", 0, 0.5, 0.625], ["Zn", "1c", 0.5, 0.5, 0.5], ["Zn", "1d", 0, 0, 0.5], ["Zn", "2g", 0, 0.5, 0.862]], "relaxed_in": "r²SCAN", "starting_structure": "a calculated one from the Alexandria database"}, "values": {"filled_shells": {"Ba 5p": {"electrons_per_atom": 6.0, "centre_eV": -13.77, "lower_mark_eV": -13.9, "upper_mark_eV": -13.5}, "Au 5d": {"electrons_per_atom": 9.8, "centre_eV": -4.79, "lower_mark_eV": -6.0, "upper_mark_eV": -4.1}, "Zn 3d": {"electrons_per_atom": 10.0, "centre_eV": -7.53, "lower_mark_eV": -7.7, "upper_mark_eV": -7.1}}, "states_at_the_fermi_level_per_eV_per_atom": 0.45, "mean_states_per_eV_per_atom_in_ranges_from_the_fermi_level": {"−1.5 to 0 eV": 0.35, "−0.3 to 0 eV": 0.41, "0 to 0.3 eV": 0.58, "0 to 1.5 eV": 0.53}, "shares_at_the_fermi_level_percent": {"Ba 5d": 34, "Au 5d": 3, "the rest": 62}, "states_at_the_fermi_level_per_eV_per_atom_of_its_element": {"Ba 5d": 0.78, "Au 5d": 0.052, "Zn 3d": 0.004}}, "ground_state": {"method": "r²SCAN", "program": "our DFT code", "energy_above_hull_meV_per_atom": 70, "magnetic_order": "none"}, "notes_on_the_results": {"notes": ["Within 1.5 eV of the Fermi level the density of states, per eV and atom and averaged over about 0.1 eV, is highest (0.71) at +0.40 eV. It stays above half of that from −0.97 to +1.38 eV. Within 1.5 eV of the Fermi level it is lowest (0.19) at the lower end of that range.", "The rest of the states lies in shells that aren't named, such as most elements' outer s, or in no orbital, as between the atoms. At the Fermi level it is so large that the named shells are a poor description. Most metals' empty p shells aren't projected on, so their neighbours' counts and shares take in part of that weight."]}, "run_times": {"this_property": ["Our DFT code, r²SCAN single point with density of states, 2 runs (10 atoms, 192 k-points, 1,350-point k-mesh for the density of states): 23 to 36 s each on 16 vCPUs (AMD EPYC).", "Of these, the runs added for the analysis of the shells (methods run: r²SCAN) used 9.6 vCPU-minutes.", "Of these, the runs added for the analysis of the Fermi level (methods run: r²SCAN) used 6.1 vCPU-minutes.", "A calculation may also rest on runs that weren't added for it."]}}